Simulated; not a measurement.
{"formula": "NH4AgMoS4", "space_group": "I-4", "property": "surface energy and band edges", "of": {"face": "(1 3 0)", "terminations": ["S, with S (out of NS2) at 0.20 Å and AgMo at 1.41 Å beneath it as cut", "2 H, with S at 0.44 Å, NS (out of NS2) at 0.62 Å and 2 H at 1.20 Å beneath it as cut"]}, "method": {"name": "r²SCAN+rVV10 on a slab", "program": "dft"}, "notes": ["The cut isn't flat, but goes round some atoms.", "The cut breaks only hydrogen bonds, 5.6 H···S (2.57 Å) per nm², for the two new faces together.", "The slab's two sides differ, so its energy and stress are their means, and any pair of numbers is in the order of the terminations.", "The slab is bare and stoichiometric. A learned potential (PET-OMat) chose its cut.", "The remaining notes are on the crystal's structure and ground state.", "r²SCAN+rVV10 puts Cu's and Ag's filled d levels too high, so such a compound's gap is typically 0.6 to 1.1 eV too narrow, and can close."], "caution": "Some of these results are doubtful; see the notes after them.", "values": {"mean_surface_energy_J_per_m2": null, "ionisation_energy_eV": null, "electron_affinity_eV": null}, "structure": {"cell": {"a": 7.889, "c": 5.778}, "sites": [["Ag", "2a", 0, 0, 0], ["Mo", "2b", 0, 0, 0.5], ["N", "2c", 0, 0.5, 0.25], ["H", "8g", 0.0444, 0.4022, 0.3506], ["S", "8g", 0.121, 0.7976, 0.7069]], "relaxed_in": "r²SCAN+rVV10", "starting_structure": "a calculated one from the Materials Project", "slab": {"atoms": 88, "thickness_A": 20.0, "surface_cell": {"a": 5.78, "b": 12.8, "gamma": 77.0}}}, "ground_state": {"method": "r²SCAN+rVV10", "program": "dft", "energy_above_hull_meV_per_atom": 56, "magnetic_order": "none"}, "notes_on_the_results": {"notes": ["As cut, the slab has an electric field inside, from a polar cut or from charge that passes between its sides, and it wasn't relaxed. Another termination of this face needn't have one. Such a field tilts a slab's levels, and makes its energy depend on its thickness. So its figures are unreliable, and none is given as a value."], "on_the_method": {"known_error": "None applies, since it gives no value."}}, "run_times": {"this_property": ["The learned potential PET-OMat, first guess at the structure, which DFT may not use (11 atoms): 12 s on 4 vCPUs (AMD EPYC).", "The learned potential PET-OMat, screening and relaxations of candidate slabs, 4 runs (at most 128 atoms): from 4.3 min (1 face) to 8.4 min (12 faces) on 16 vCPUs (AMD EPYC), summing to 24 min.", "r²SCAN+rVV10 relaxation in a fixed cell, 2 runs (9 k-points, cell with vacuum): 23 s (55 atoms, 4 steps) and 27 s (33 atoms, 6 steps) on 16 vCPUs (AMD EPYC).", "r²SCAN+rVV10 single point, 11 runs: from 12 s (33 atoms, 12 k-points, cell with vacuum) to 3.1 min (88 atoms, 50 k-points, cell with vacuum) on 16 vCPUs (AMD EPYC), summing to 13 min.", "r²SCAN+rVV10 single point, 5 runs: from 13 s (11 atoms, 66 k-points) to 20 s (33 atoms, 6 k-points, cell with vacuum) on 4 vCPUs (AMD EPYC), summing to 79 s.", "r²SCAN+rVV10 single point with band energies (55 atoms, 12 k-points, bands at 22 k-points, cell with vacuum): 53 s on 16 vCPUs (AMD EPYC).", "r²SCAN+rVV10 single point with band energies, 2 runs (11 atoms, bands at 1 k-point): 8 s (45 k-points) and 11 s (5×5×5 k-mesh) on 4 vCPUs (AMD EPYC).", "HSE06 single point with band energies (11 atoms, 5×5×5 k-mesh, bands at 4 k-points): 19 s on 16 vCPUs (AMD EPYC).", "HSE06 single point (33 atoms, 6 k-points, cell with vacuum): 39 s on 16 vCPUs (AMD EPYC).", "Together these used 11 vCPU-hours.", "These runs were for 4 cuts of its faces together."]}}